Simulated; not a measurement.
{"formula": "TaNbO4", "space_group": "I4_1md", "property": "effective masses", "method": {"name": "r²SCAN without spin–orbit coupling or phonons, as the bare bands' conductivity masses, averaged over each edge's carriers at 300 K", "program": "The DFT code and BoltzTraP2 26.3.1"}, "notes": ["A carrier's mass is the harmonic mean over directions.", "The distance to the next band is the least at one k-point, among the states within 0.1 eV of the edge.", "Spin–orbit coupling on its heavy atoms can change the masses markedly.", "Coordinates of k are in the reciprocal axes of the conventional cell."], "caution": "Some of these results are doubtful; see the notes after them.", "structure": {"cell": {"a": 6.912, "c": 5.933}, "sites": [["Ta", "4a", 0, 0, 0], ["Nb", "4a", 0, 0, 0.4636], ["O", "8b", 0, 0.2107, 0.7367], ["O", "8b", 0, 0.2198, 0.2127]], "relaxed_in": "r²SCAN", "starting_structure": "a guess, made by putting other elements into another crystal's structure, and relaxing or resizing it with learned potentials"}, "values": {"electron_mass_mₑ": 1.5, "electron_masses_by_direction_mₑ": {"in the ab plane": 1.3, "along c": 2.2}, "electron_density_of_states_mass_mₑ": 6.8, "effective_density_of_conduction_states_at_300_K_per_cm3": 4.5e+20, "conduction_bottom_at": "near k = (0.45, 0.26, 0)", "distance_to_the_next_conduction_band_eV": 0.0, "hole_mass_mₑ": 1.6, "hole_masses_by_direction_mₑ": {"in the ab plane": 5.0, "along c": 0.66}, "hole_density_of_states_mass_mₑ": 5.4, "effective_density_of_valence_states_at_300_K_per_cm3": 3.1e+20, "valence_top_at": "zone-boundary point k = (0.5, 0, 0.5)", "distance_to_the_next_valence_band_eV": 0.0}, "ground_state": {"method": "r²SCAN", "program": "dft", "energy_above_hull_meV_per_atom": 81, "magnetic_order": "none"}, "notes_on_the_results": {"notes": ["HSE06 puts the conduction bottom at zone-boundary point k = (0.5, 0.5, 0), so the electrons' masses may differ from these.", "The gap of these bands, 0.37 eV, is well under HSE06's with spin–orbit coupling, 1.06, so their edges may be other states than the real ones, or have other shapes.", "The remaining notes are on the crystal's structure and ground state.", "Another structure of this formula, one from OQMD in space group C2/m, lies 24 meV per atom below the crystal.", "In r²SCAN, a gap as narrow as this crystal's is often half the real one, or less."], "on_the_method": {"known_error": "These bands' gap is far from HSE06's, which our tests don't cover, and a light band's mass can then be off by a factor of two or more."}}, "run_times": {"this_property": ["r²SCAN single point with band energies, 2 runs (12 atoms, 192 k-points): 9 s (bands at 1 k-point) and 12 s (bands at 40 k-points) on 4 vCPUs (AMD EPYC).", "r²SCAN single point with band energies, 5 runs (12 atoms, 192 k-points): from 13 s (bands at 238 k-points) to 20 s (bands at 320 k-points) on 16 vCPUs (AMD EPYC), summing to 79 s.", "BoltzTraP2, band interpolation and Boltzmann transport (12 atoms, 4 bands, 692 irreducible k-points): 24 s on 4 vCPUs (AMD EPYC).", "Together these used 24 vCPU-minutes."]}}